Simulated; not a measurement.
{"formula": "FeCO3", "space_group": "R-3c", "property": "how the gap and the moments change with volume and pressure", "method": {"name": "a calculation under pressure, starting from the crystal as relaxed in LDA", "program": "our DFT code", "run_in": "LDA", "as_run": ["Our DFT code calculated the response to pressure, in LDA."], "in_general": "The crystal is held at 2% less and more volume, or 1% if its gap is narrow, with its shape and atoms relaxed, in the ground state's own method and magnetic order. The gap is that method's own, and not a hybrid's. No slope counts where the two sides differ widely, as when another band edge or spin state takes over. Our DFT code or VASP gives each cell's forces, stress, moments and levels. Our DFT code relaxes the atoms, and our own scripts do so for VASP, whose stress they correct for its cutoff. They also choose the cells and take differences.", "caveats": ["The ground state's runs didn't search the filling of the open d or f shell, so a state of lower energy, perhaps with a gap, may have been missed."]}, "notes": ["Our DFT code calculated the response to pressure, in LDA."], "values": {"gap's_slope_with_the_logarithm_of_the_volume_in_eV": null, "gap's_slope_with_pressure_in_meV_per_GPa": null, "least_direct_gap's_slope_with_the_logarithm_of_the_volume_in_eV": null, "growth_of_the_moments_for_1%_more_volume_in_%": 0.29, "bulk_modulus_under_hydrostatic_pressure_in_GPa": 131}, "structure": {"cell": {"a": 4.621, "c": 14.424}, "sites": [["Fe", "6b", 0, 0, 0], ["C", "6a", 0, 0, 0.25], ["O", "18e", 0.2777, 0, 0.25]], "relaxed_in": "LDA", "starting_structure": "a measured one from the Crystallography Open Database"}, "notes_on_the_results": {"notes": ["Under pressure: with 2% less and more volume (steps of 0.02 in ln V), and the shape and atoms relaxed, in the same magnetic order, the pressure changes by +2.73 and −2.52 GPa, which is a bulk modulus of 131 GPa. Each 1% of volume changes a by 0.20% and c by 0.63%.", "The integral of the spin density's size, which is 0.75 μB per atom, changes by −0.63% when squeezed and by +0.53% when stretched, so d ln m/d ln V is 0.29."]}, "run_times": {"this_calculation": ["Our DFT code, LDA relaxation in a fixed cell, 7 runs (20 atoms, 480 k-points, spin-polarised): from 37 s (2 steps) to 96 s (5 steps) on 16 vCPUs, summing to 6.9 min."]}}